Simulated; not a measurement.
{"material": "amorphous Ta₄₆Ti₃₈Ge₁₆ oxide", "nominal_atomic_percent": {"Ge": 4.95, "O": 69.04, "Ta": 14.24, "Ti": 11.76}, "how_its_cells_were_made": "The learned potential PET-MAD-S 1.6 cooled 6 melts of about 99 atoms (starting temperature 3800 to 4500 K) at 84 to 98 K/ps, with its pressure corrected to DFT's, to 45% of their starting temperature, and then to 300 K in a few ps. VASP, in r²SCAN+rVV10 without spin, then relaxed each glass's atoms and volume at 0 K. Springs kept the hot anions from pairing. So fast a quench leaves more disorder than a real glass has, and the composition may really crystallise or unmix.", "cells": 6, "density": {"method": "The volume that VASP's r²SCAN+rVV10 gave after the learned potential's quench.", "known_error": "It was 4% from the measured density (root mean square) in 45 oxide glasses and dense films.", "g_per_cm3": 5.76}, "thermal_conductivity": {"method": "Calculated by the harmonic theory of Allen and Feldman, in r²SCAN+rVV10 without spin, by our plane-wave PAW DFT code. That relaxed each cell's atoms again at its volume, to 0.003 eV/Å, and found its force constants by perturbation theory, at 500 eV and Γ. They were interpolated to 4×4×4 wavevectors, with the long-ranged forces of the Born charges. A mode's diffusivity sums its couplings to the others by the heat flux, and we gave that sum's delta function a Gaussian's standard deviation of 1.2 meV, which is four spacings of the lower half of the modes. The modes have Bose–Einstein statistics, and the structure is frozen at every temperature. Anharmonicity, the long free paths of sound waves, any electrons' heat and a film's interfaces are left out.", "known_error": "It usually reads low, and it failed its check on films. For about 55 bulk oxide glasses at room temperature, it gave a median 0.8 of the measured value, and 0.65 to 1.1 for eight in ten. About a quarter of those were measured as diffusivities, which we multiplied by our own heat capacities. For 19 oxide and nitride films the median was 0.8 too, but that range was 0.5 to 1.6, and it predicted the changes between one laboratory's films no better than assuming none. In–Zn and In–Ga–Zn oxides read 0.45 to 0.75, and no oxide of Hf or Zr could be checked. Other temperatures are nearly unchecked, and the cold values can be much lower still, as Si₃N₄'s was at 100 K.", "numerical_tests": "In tests on three to fourteen oxide cells each, other k-points, a higher cutoff or HSE06 moved the value at 300 K by under 2%. Twice the atoms moved Al₂O₃'s by 2%, and SiO₂'s by −1 ± 8%. VASP's force constants, with our own sum, agreed within 3% in two cells.", "cautions": ["Some of these results are doubtful; see the notes after them."], "at_300_k_w_per_m_k": 0.752, "its_standard_error_over_the_cells": 0.02, "by_cell_at_300_k_w_per_m_k": {"1": 0.759, "2": 0.768, "3": 0.788, "4": 0.813, "5": 0.681, "6": 0.702}, "thermal_diffusivity_at_300_k_mm2_per_s": 0.332, "by_temperature_w_per_m_k": {"100 K": 0.371, "150 K": 0.513, "200 K": 0.616, "250 K": 0.694, "300 K": 0.752, "400 K": 0.829, "500 K": 0.875, "600 K": 0.903}, "notes_on_the_results": {"cautions": ["In cell 5, some interpolated modes away from Γ are imaginary, and are left out."]}}, "minimum_thermal_conductivity": {"method": "Cahill and Pohl's formula, for comparison, with the speeds of sound from Voigt's averages of VASP's r²SCAN+rVV10 elastic constants. For those a learned potential proposed how the ions follow a strain.", "known_error": "For about 75 oxides and nitrides, the value at 300 K was a median 1.0 times the measured one, and 0.7 to 1.6 for eight in ten. Such cells' Young's moduli average about a fifth under the measured ones, so the speeds are probably a tenth low.", "longitudinal_and_transverse_speeds_km_per_s": [4.55, 2.49], "at_300_k_w_per_m_k": 0.86, "at_high_temperature_w_per_m_k": 0.95}, "thermodynamics": {"method": "Our harmonic sums over the same r²SCAN+rVV10 modes of our DFT code, at constant volume.", "known_error": "They weren't checked against measurements. They leave out anharmonicity, expansion, the glass transition and the configurational entropy.", "heat_capacity_j_per_g_k": {"100 K": 0.159, "150 K": 0.241, "200 K": 0.306, "250 K": 0.356, "300 K": 0.393, "400 K": 0.444, "500 K": 0.474, "600 K": 0.492}, "vibrational_entropy_at_300_k_j_per_k_and_mole_of_atoms": 18.8, "zero_point_energy_mev_per_atom": 74.5}, "vibrations": {"method": "Our sums over the same harmonic r²SCAN+rVV10 modes and Allen–Feldman diffusivities of our DFT code, with the cells pooled. A participation ratio is 1 where all atoms share a mode's energy equally.", "known_error": "They weren't checked against measurements. In four cells of various glasses, VASP's wavenumbers agreed within about 5 cm⁻¹ (root mean square). So small a cell describes the lowest band poorly, and overstates a localised mode's participation ratio.", "columns": ["per cent of the modes", "their mean diffusivity in mm²/s", "per cent of the conductivity at 300 K", "their mean participation ratio at Γ", "per cent of the infrared intensity at Γ, by the Born charges of every cell"], "by_wavenumber_per_cm": {"0 to 100": [8.8, 0.566, 20.4, 0.25, 0.6], "100 to 200": [16.4, 0.37, 24.2, 0.38, 3.2], "200 to 300": [17.2, 0.329, 20.8, 0.43, 11.0], "300 to 400": [13.5, 0.281, 12.6, 0.39, 13.3], "400 to 500": [12.0, 0.219, 7.6, 0.31, 15.4], "500 to 600": [9.9, 0.213, 5.1, 0.24, 19.2], "600 to 700": [7.8, 0.263, 4.0, 0.22, 19.8], "700 to 800": [5.3, 0.264, 2.2, 0.22, 10.1], "800 to 900": [4.8, 0.362, 2.1, 0.23, 4.7], "900 to 1000": [4.0, 0.233, 0.9, 0.14, 2.8], "1000 to 1100": [0.2, 0.026, 0.0, 0.04, 0.1]}}, "dielectric_response": {"method": "Perturbation theory in r²SCAN+rVV10 by our DFT code, on a shifted 2×2×2 mesh, with the ions' part from the harmonic modes at Γ. One soft mode can dominate that part in a cell, so these are medians over every cell.", "known_error": "These weren't themselves checked against measurements. In 356 oxide cells both constants were a median 2% above those of a method in VASP, whose static constant erred by about 25% against measured oxides. That one was 1.6 to 1.8 times too high for five of nine films with much La or Zr, and only 0.4 to 0.6 of the four highest measured constants, those of Nb₂O₅, SrTa₂O₆, LaLuO₃ and a bismuth borate.", "electronic_dielectric_constant": 4.38, "static_dielectric_constant": 18.7, "mean_born_charges_e": {"Ge": 4.06, "O": -2.43, "Ta": 6.24, "Ti": 4.99}}, "run_times": ["r²SCAN+rVV10 relaxation, perturbation theory with a field and Allen–Feldman sums in our DFT code, 6 runs (97 to 100 atoms): 531 to 733 s each on 16 vCPUs (AMD EPYC)."]}